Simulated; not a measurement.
{"formula": "Sr2Ni5B4", "space_group": "C2/m", "property": "optical response and colour of a metal", "method": {"name": "r²SCAN", "program": "dft", "known_error": "In our tests on 21 metals, its reflectance near 633 nm missed the measured one by 4 percentage points in the median, but by 19 to 28 in copper, TiN and AuAl₂, and in an earlier test by 38 in VN."}, "notes": ["The spectrum is that of independent particles, without local fields or spin–orbit coupling. The free electrons' damping isn't calculated, but taken as 0.1 eV. The transitions between bands are smeared by 0.1 eV, and their lifetimes, which would smooth peaks and dips, are left out.", "A reflectance is a flat surface's at normal incidence, and the colour is that of its mirror reflection in daylight. They and ε are means over polarisations. The film is free-standing and has that mean ε, and the sunlight is AM1.5G. The sphere is far smaller than the wavelength, and a value for a range is a mean over photon energy.", "The lowest plasmon is taken as the first energy at which ε₁ rises through zero with an ε₂ under 2, or under 5 if that zero is sharp. The strongest peak of energy loss can lie far higher. Over 8 eV ε₁ often grazes zero, so the plasmon can be many eV wide, and another zero could have counted. Its energy hasn't been tested against measurement."], "values": {"unscreened_plasma_energy_of_free_electrons_eV": 2.8, "least_unscreened_plasma_energy_over_polarisations_eV": 1.77, "polarisation_of_plasmon_and_onset": "in the direction in which the crystal conducts best", "lowest_plasmon_eV": 12.77, "interband_onset_eV": null, "reflectance_percent": {"450 nm": 46, "550 nm": 50, "633 nm": 55, "650 nm": 56}, "permittivity_at_633_nm": {"ε1": -3.8, "ε2": 17}, "interband_ε2": {"0.5 eV": 34, "0.75 eV": 27, "1 eV": 33, "1.25 eV": 27, "1.5 eV": 22, "2 eV": 16, "3 eV": 8.4, "5 eV": 5.2}, "plasmonic_quality_−ε1/ε2_at_633_nm": 0.22, "colour_CIELAB": {"L*": 77, "a*": 3, "b*": 6, "C*": 6}, "sunlight_absorbed_by_an_opaque_piece_percent": 46, "daylight_through_a_10_nm_film_percent": 33, "width_of_hyperbolic_range_eV": 0.0, "absorption_of_a_small_sphere_in_water_um2_per_um3": {"400 to 700 nm": 23, "700 to 1350 nm": 6.0}, "mean_interband_ε2_from_800_to_2500_nm": 28}, "structure": {"cell": {"a": 9.792, "b": 5.078, "c": 6.858, "beta": 125.03}, "sites": [["Sr", "4i", 0.2807, 0, 0.8705], ["Ni", "2a", 0, 0, 0], ["Ni", "8j", 0.0821, 0.2453, 0.3842], ["B", "4i", 0.2199, 0, 0.333], ["B", "4i", 0.4048, 0, 0.3704]], "relaxed_in": "r²SCAN", "starting_structure": "a calculated one from the Alexandria database"}, "ground_state": {"method": "r²SCAN", "program": "dft", "energy_above_hull_meV_per_atom": 84, "magnetic_order": "none"}, "notes_on_the_results": {"notes": ["The free electrons' plasma energy is 2.80 eV (3.5 at 6° from a, 2.8 along b and 1.8 nearly perpendicular to the ab plane). The plasmon is given for light polarised in the direction in which the crystal conducts best. That polarisation's ε₁ first rises through zero at 1.42 eV, but with an ε₂ of 19 that is too damped to count as a plasmon. The lowest zero that is sharp, or has little loss, is the plasmon at 12.77 eV.", "For light polarised in the direction in which the crystal conducts best, the ε₂ of the transitions between bands is already over 1 at 0.3 eV, the lowest energy that is looked at, so no onset is given. A clear window, in which it stays under 1 just above the plasmon, is looked for only where the plasmon lies under 5 eV.", "At 633 nm, by axis, ε is −8.4 + 18i at 62° from c, −1.9 + 12i at 27° from a and −1.1 + 20i along b. Depending on the polarisation, the reflectance runs from 50 to 62%, a contrast of 12 points.", "The absorption of a small sphere of it in water has no strong, clear peak between 0.5 and 5 eV, but rises to 66 μm² per μm³ by 5 eV. The sphere's plasmon needs ε₁ near −3.5 and a small ε₂.", "From 5.63 eV to 8 eV, the highest that is looked at, ε₁ is negative for one polarisation and positive for another, and that is the widest of several such stretches. But to count as hyperbolic it has to be larger in size than ε₂ in both, and no such range is 0.05 eV wide. Within that stretch it comes nearest at 6.16 eV, where ε is −0.70 + 4.7i at 19° from a and 1.5 + 5.3i at 16° from c."]}, "run_times": {"this_property": ["r²SCAN single point with independent-particle optics (11 atoms, 420 k-points, 142 bands, k·p interpolation between the k-points): 67 s on 16 vCPUs (AMD EPYC)."]}}